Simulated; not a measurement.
{"formula": "Ca2NAt", "space_group": "R-3m", "property": "lattice thermal conductivity", "of": {"temperature_K": 300}, "method": {"name": "the phonons' Boltzmann equation with three-phonon, four-phonon and isotope scattering, and wave-like tunnelling between branches, on forces from r²SCAN", "program": "The DFT code, phono3py 4.13 and FourPhonon 1.3, with our own scripts for the force constants", "known_error": "In our test of r²SCAN near 300 K on 7 crystals with such strongly damped phonons, it was typically a factor of 1.4 from the measured value, and mostly too low."}, "notes": ["The crystal is taken as perfectly ordered, and any mixing of its elements on one kind of site, as in a solid solution, would usually lower the conductivity, and greatly if their masses differ widely.", "The conductivity is a mean over directions, for the perfect lattice as it is at 0 K, whether or not that survives to this temperature.", "The force constants were fitted to the forces in 108 randomly displaced supercells, with Born charges found by perturbation theory with r²SCAN.", "The strongest bonds set the cubic forces' share, which says little of a loosely held atom.", "The carriers' medians are weighted by the heat that each mode carries, and that of the free path needn't be the product of the other two. These medians follow whichever modes still carry the heat, so more scattering can raise them.", "Branches are counted from the lowest at each wavevector.", "The phonons' mesh has 3,969 wavevectors, and a listed mode's share of the heat is that of all its equivalent wavevectors together. The modes nearest Γ also stand for the longer waves that the mesh misses, so their shares, and those of the lowest frequencies, depend on the mesh.", "Tunnelling between branches is in the conductivity, and is left out of the shares of the heat and of the medians.", "At is taken as one isotope, and the defects that radioactive decay leaves in a real crystal, which lower its conductivity, are left out.", "Wavevectors q are in the reciprocal axes of the conventional cell.", "The vibrations are calculated without spin–orbit coupling, which can shift them with such heavy atoms.", "The remaining notes are on the crystal's structure and ground state.", "Nearly all the compounds of At from which the hull is built are copies of like elements' compounds, so a missing competing phase is likelier than usual.", "Spin–orbit coupling, left out unless a result names it, is strong in At. In our r²SCAN tests it raised four astatides' formation energies by 0.2 eV per At atom, lowered KAtF₄'s by as much, and narrowed the astatides' gaps by up to 0.9 eV.", "The gap in r²SCAN is typically 20 to 30% too narrow, by our tests.", "With spin–orbit coupling a gap in r²SCAN is usually too narrow, so it needn't be nearer the real one than the gap without."], "caution": "Some of these results are doubtful; see the notes after them.", "values": {"conductivity_W_per_m_K": 3.4, "conductivity_by_axis_W_per_m_K": {"a": 3.9, "b": 3.9, "c": 2.4}, "isotopically_pure_conductivity_W_per_m_K": 3.4, "conductivity_in_100_nm_grains_W_per_m_K": 2.4, "conductivity_by_axis_within_one_100_nm_grain_W_per_m_K": {"a": 3.0, "b": 3.0, "c": 1.1}, "frequency_below_which_heat_is_carried_in_100_nm_grains_cm-1": {"50%": 66, "90%": 213}, "percent_of_heat_by_the_lowest_three_branches_in_100_nm_grains": 69, "lattice_thermal_diffusivity_mm2_per_s": 2.1, "isochoric_heat_capacity_MJ_per_m3_K": 1.6, "heat_carriers": {"median_free_path_nm": 19, "median_speed_km_per_s": 2.2, "median_lifetime_ps": 11, "percent_of_heat_capacity_that_carries_half_the_heat": 2.0}, "frequency_below_which_heat_is_carried_cm-1": {"50%": 50, "90%": 185}, "percent_of_heat_by_frequency_cm-1": {"0 to 50": 51, "50 to 100": 30, "100 to 150": 7, "150 to 200": 4, "200 to 250": 3, "250 to 300": 2, "over 300": 4}, "percent_of_heat_by_branch": {"1": 14, "2": 30, "3": 35, "4": 3, "5": 4, "6": 3, "7 to 12": 11}, "modes_that_carry_the_most_heat": [{"branch": 3, "at": "q = (0, 0, 1/3)", "equivalent_wavevectors": 2, "frequency_cm-1": 20, "speed_km_per_s": 4.0, "lifetime_ps": 210, "percent_of_heat": 4.8}, {"branch": 3, "at": "q = (1/21, 0, 0)", "equivalent_wavevectors": 6, "frequency_cm-1": 21, "speed_km_per_s": 4.3, "lifetime_ps": 58, "percent_of_heat": 3.8}, {"branch": 2, "at": "q = (1/21, 0, 1/3)", "equivalent_wavevectors": 6, "frequency_cm-1": 18, "speed_km_per_s": 2.6, "lifetime_ps": 120, "percent_of_heat": 2.6}, {"branch": 3, "at": "q = (0, 1/21, 1/3)", "equivalent_wavevectors": 6, "frequency_cm-1": 27, "speed_km_per_s": 3.6, "lifetime_ps": 55, "percent_of_heat": 2.4}, {"branch": 2, "at": "q = (0, 1/21, 1/3)", "equivalent_wavevectors": 6, "frequency_cm-1": 18, "speed_km_per_s": 2.6, "lifetime_ps": 94, "percent_of_heat": 2.1}, {"branch": 2, "at": "q = (1/21, 0, 0)", "equivalent_wavevectors": 6, "frequency_cm-1": 12, "speed_km_per_s": 2.5, "lifetime_ps": 88, "percent_of_heat": 2.0}, {"branch": 1, "at": "q = (1/21, 0, 1/3)", "equivalent_wavevectors": 6, "frequency_cm-1": 16, "speed_km_per_s": 2.2, "lifetime_ps": 85, "percent_of_heat": 1.4}, {"branch": 3, "at": "q = (1/21, 0, 1/3)", "equivalent_wavevectors": 6, "frequency_cm-1": 28, "speed_km_per_s": 3.8, "lifetime_ps": 23, "percent_of_heat": 1.1}], "heat_capacity_weighted_anharmonic_linewidth_percent_of_frequency": 4.3, "cubic_forces_at_classical_thermal_displacements_percent_of_harmonic": 15, "four_phonon_percent_of_heat_carrying_phonons_scattering": 12, "tunnelling_percent_of_conductivity": 4}, "structure": {"cell": {"a": 3.851, "c": 22.293}, "sites": [["Ca", "6c", 0, 0, 0.2803], ["N", "3a", 0, 0, 0], ["At", "3b", 0, 0, 0.5]], "relaxed_in": "r²SCAN", "starting_structure": "a guess, made by putting other elements into another crystal's structure, with its cell estimated from like compounds, by learned potentials and a fit to DFT's volumes"}, "ground_state": {"method": "r²SCAN", "program": "dft", "energy_above_hull_meV_per_atom": 0, "magnetic_order": "none"}, "notes_on_the_results": {"notes": ["The conductivity would be 14% higher without four-phonon scattering, and 2% lower in the relaxation-time approximation.", "Our own correction for the longest sound waves, which phono3py's mesh samples poorly, gives 9% of the conductivity.", "The grains' walls are taken to scatter every phonon. The conductivity in grains includes 0.13 W/(m K) of tunnelling, which was calculated again with the walls' scattering added to the modes' widths. The values by axis within one grain include tunnelling.", "Tunnelling isn't calculated again for the mean values without four-phonon scattering and with one isotope of each element, but is held at 0.13 W/(m K).", "By the fitted force constants, the lowest optical mode at Γ is 70 cm⁻¹, moving the atoms mostly perpendicular to c, with 60% of its kinetic energy on Ca and 31% on At; and the lowest mode of the waves that double the cell, at q = (0, 0, 3/2), is 38 cm⁻¹, moving the atoms mostly perpendicular to c, with 99% of its kinetic energy on At. Under 40 cm⁻¹ the fit can be off by tens of cm⁻¹, and can hide a weak instability. A mode can be low because its atoms are heavy, so these shares needn't show which atom is held most loosely.", "At 300 K its phonons are strongly damped. Heat then also shifts their frequencies, which is left out, and can change the value by a third or more.", "A separate calculation of its harmonic spectrum, by frozen waves, found no imaginary mode at its own wavevectors."]}, "run_times": {"this_property": ["Drawing of randomly displaced supercells: 1 s on 4 vCPUs (AMD EPYC).", "r²SCAN single point, 108 runs: from 18 s (16 atoms, 2×2×2 k-mesh) to 90 s (32 atoms, 2×2×2 k-mesh) on 4 vCPUs (Intel Xeon), summing to 80 min.", "r²SCAN single point, 4 runs (32 atoms, 12 k-points): 14 to 37 s each on 16 vCPUs, summing to 1.9 min.", "r²SCAN DFPT permittivity and Born charges with their ground state (4 atoms, 196 k-points, 256-point k-mesh for the field's response in a reduced basis, 2,160-point k-mesh for the sum of the electric susceptibility): 5.5 min on 4 vCPUs (Intel Xeon).", "phono3py and FourPhonon, phonon Boltzmann transport with three-phonon scattering and randomly sampled four-phonon processes, after a fit of force constants to given forces (4 atoms, 3,969 three-phonon q-points): 4.1 min on 16 vCPUs (Intel Xeon).", "Together these used 7.3 vCPU-hours."]}}